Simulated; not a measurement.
{"series": "Responses to fields and strains: AlN with n Gd on cation sites, in a cell of 48 formula units, as a film at 0% strain", "what_changes": "the number n", "about": "These values are gathered from the members' own records, and the series may have further members that aren't given here. A pair of members is compared in the methods that have both. The methods disagree on it if two put it in opposite orders, each by more than any stated margin, and it's otherwise too close to tell if one is within that margin. Signs are counted likewise. A percentage is null where the mean size is within the margin. Agreement between methods doesn't show that they're right.", "quantities": [{"quantity": "the wurtzite phase's static permittivity along c", "methods_and_checks": ["DFT, for one domain at 0 K, from structures that the learned potential PET-MAD proposed. Each functional has its own relaxations. Against measurements, the static permittivity of stress-free cells in r²SCAN+rVV10 had errors of −35 to +15% (9 values) in AlN and its alloys."], "members": [{"member": "n = 0 (Al48N48)", "r²SCAN+rVV10": 9.15, "r²SCAN": 9.17, "PBEsol": 9.8, "LDA": 9.53}, {"member": "n = 4 (Al44Gd4N48)", "r²SCAN+rVV10": 10.3, "r²SCAN": 10.33, "PBEsol": 11.0, "LDA": 10.73}, {"member": "n = 8 (Al40Gd8N48)", "r²SCAN+rVV10": 11.41, "r²SCAN": 11.47, "PBEsol": 12.16, "LDA": 11.88}, {"member": "n = 16 (Al32Gd16N48)", "r²SCAN+rVV10": 13.77, "r²SCAN": 13.88, "PBEsol": 14.49, "LDA": 14.17}], "agreement": {"margin": 0.05, "all methods": {"on_each_member's_sign": {"agree": 4, "disagree": 0}, "on_each_pair's_order": {"agree": 6, "disagree": 0}}, "r²SCAN against r²SCAN+rVV10": {"on_each_member's_sign": {"agree": 4, "disagree": 0}, "on_each_pair's_order": {"agree": 6, "disagree": 0}, "mean_difference": 0.055, "mean_absolute_difference_as_percent_of_the_mean_size": 0.5, "mean_absolute_difference_in_changes_between_members_as_percent_of_their_mean_size": 2.0}, "PBEsol against r²SCAN+rVV10": {"on_each_member's_sign": {"agree": 4, "disagree": 0}, "on_each_pair's_order": {"agree": 6, "disagree": 0}, "mean_difference": 0.705, "mean_absolute_difference_as_percent_of_the_mean_size": 6.3, "mean_absolute_difference_in_changes_between_members_as_percent_of_their_mean_size": 2.1}, "LDA against r²SCAN+rVV10": {"on_each_member's_sign": {"agree": 4, "disagree": 0}, "on_each_pair's_order": {"agree": 6, "disagree": 0}, "mean_difference": 0.42, "mean_absolute_difference_as_percent_of_the_mean_size": 3.8, "mean_absolute_difference_in_changes_between_members_as_percent_of_their_mean_size": 2.0}}}, {"quantity": "the wurtzite phase's e33, in C/m²", "methods_and_checks": ["DFT, for one domain at 0 K, from structures that the learned potential PET-MAD proposed. Each functional has its own relaxations. Against measurements, the constants e of stress-free cells in r²SCAN+rVV10 had errors of −13 to +24% (14 values) in AlN and its alloys."], "members": [{"member": "n = 0 (Al48N48)", "r²SCAN+rVV10": 1.51, "r²SCAN": 1.47, "PBEsol": 1.59, "LDA": 1.65}, {"member": "n = 4 (Al44Gd4N48)", "r²SCAN+rVV10": 1.61, "r²SCAN": 1.56, "PBEsol": 1.71, "LDA": 1.77}, {"member": "n = 8 (Al40Gd8N48)", "r²SCAN+rVV10": 1.58, "r²SCAN": 1.54, "PBEsol": 1.71, "LDA": 1.77}, {"member": "n = 16 (Al32Gd16N48)", "r²SCAN+rVV10": 1.81, "r²SCAN": 1.75, "PBEsol": 1.93, "LDA": 2.01}], "agreement": {"margin": 0.015, "all methods": {"on_each_member's_sign": {"agree": 4, "disagree": 0}, "on_each_pair's_order": {"agree": 5, "disagree": 0, "too_close_to_tell": 1}}, "r²SCAN against r²SCAN+rVV10": {"on_each_member's_sign": {"agree": 4, "disagree": 0}, "on_each_pair's_order": {"agree": 6, "disagree": 0}, "mean_difference": -0.0475, "mean_absolute_difference_as_percent_of_the_mean_size": 2.9, "mean_absolute_difference_in_changes_between_members_as_percent_of_their_mean_size": 7.5}, "PBEsol against r²SCAN+rVV10": {"on_each_member's_sign": {"agree": 4, "disagree": 0}, "on_each_pair's_order": {"agree": 5, "disagree": 0, "too_close_to_tell": 1}, "mean_difference": 0.107, "mean_absolute_difference_as_percent_of_the_mean_size": 6.6, "mean_absolute_difference_in_changes_between_members_as_percent_of_their_mean_size": 18.3}, "LDA against r²SCAN+rVV10": {"on_each_member's_sign": {"agree": 4, "disagree": 0}, "on_each_pair's_order": {"agree": 5, "disagree": 0, "too_close_to_tell": 1}, "mean_difference": 0.172, "mean_absolute_difference_as_percent_of_the_mean_size": 10.6, "mean_absolute_difference_in_changes_between_members_as_percent_of_their_mean_size": 22.6}}}, {"quantity": "the wurtzite phase's d33 with its plane clamped, in pm/V", "methods_and_checks": ["DFT, for one domain at 0 K, from structures that the learned potential PET-MAD proposed. Each functional has its own relaxations. Against measurements, the constants d of stress-free cells in r²SCAN+rVV10 had errors of −22 to +28% (9 values) in AlN and its alloys."], "members": [{"member": "n = 0 (Al48N48)", "r²SCAN+rVV10": 3.93, "r²SCAN": 3.82, "PBEsol": 4.48, "LDA": 4.44}, {"member": "n = 4 (Al44Gd4N48)", "r²SCAN+rVV10": 4.82, "r²SCAN": 4.69, "PBEsol": 5.56, "LDA": 5.52}, {"member": "n = 8 (Al40Gd8N48)", "r²SCAN+rVV10": 5.24, "r²SCAN": 5.1, "PBEsol": 6.18, "LDA": 6.11}, {"member": "n = 16 (Al32Gd16N48)", "r²SCAN+rVV10": 7.6, "r²SCAN": 7.38, "PBEsol": 8.79, "LDA": 8.72}], "agreement": {"margin": 0.05, "all methods": {"on_each_member's_sign": {"agree": 4, "disagree": 0}, "on_each_pair's_order": {"agree": 6, "disagree": 0}}, "r²SCAN against r²SCAN+rVV10": {"on_each_member's_sign": {"agree": 4, "disagree": 0}, "on_each_pair's_order": {"agree": 6, "disagree": 0}, "mean_difference": -0.15, "mean_absolute_difference_as_percent_of_the_mean_size": 2.8, "mean_absolute_difference_in_changes_between_members_as_percent_of_their_mean_size": 3.0}, "PBEsol against r²SCAN+rVV10": {"on_each_member's_sign": {"agree": 4, "disagree": 0}, "on_each_pair's_order": {"agree": 6, "disagree": 0}, "mean_difference": 0.855, "mean_absolute_difference_as_percent_of_the_mean_size": 15.8, "mean_absolute_difference_in_changes_between_members_as_percent_of_their_mean_size": 18.5}, "LDA against r²SCAN+rVV10": {"on_each_member's_sign": {"agree": 4, "disagree": 0}, "on_each_pair's_order": {"agree": 6, "disagree": 0}, "mean_difference": 0.8, "mean_absolute_difference_as_percent_of_the_mean_size": 14.8, "mean_absolute_difference_in_changes_between_members_as_percent_of_their_mean_size": 17.5}}}, {"quantity": "the wurtzite phase's thickness coupling kt², in %", "methods_and_checks": ["DFT, for one domain at 0 K, from structures that the learned potential PET-MAD proposed. Each functional has its own relaxations. Against measurements, the coupling of stress-free cells in r²SCAN+rVV10 had errors of −4 to +94% (7 values) in AlN and its alloys."], "members": [{"member": "n = 0 (Al48N48)", "r²SCAN+rVV10": 6.8, "r²SCAN": 6.5, "PBEsol": 7.6, "LDA": 8.0}, {"member": "n = 4 (Al44Gd4N48)", "r²SCAN+rVV10": 7.9, "r²SCAN": 7.4, "PBEsol": 8.9, "LDA": 9.3}, {"member": "n = 8 (Al40Gd8N48)", "r²SCAN+rVV10": 7.6, "r²SCAN": 7.2, "PBEsol": 8.9, "LDA": 9.3}, {"member": "n = 16 (Al32Gd16N48)", "r²SCAN+rVV10": 10.2, "r²SCAN": 9.5, "PBEsol": 11.7, "LDA": 12.2}], "agreement": {"margin": 0.15, "all methods": {"on_each_member's_sign": {"agree": 4, "disagree": 0}, "on_each_pair's_order": {"agree": 5, "disagree": 0, "too_close_to_tell": 1}}, "r²SCAN against r²SCAN+rVV10": {"on_each_member's_sign": {"agree": 4, "disagree": 0}, "on_each_pair's_order": {"agree": 6, "disagree": 0}, "mean_difference": -0.475, "mean_absolute_difference_as_percent_of_the_mean_size": 5.8, "mean_absolute_difference_in_changes_between_members_as_percent_of_their_mean_size": 12.4}, "PBEsol against r²SCAN+rVV10": {"on_each_member's_sign": {"agree": 4, "disagree": 0}, "on_each_pair's_order": {"agree": 5, "disagree": 0, "too_close_to_tell": 1}, "mean_difference": 1.15, "mean_absolute_difference_as_percent_of_the_mean_size": 14.2, "mean_absolute_difference_in_changes_between_members_as_percent_of_their_mean_size": 22.9}, "LDA against r²SCAN+rVV10": {"on_each_member's_sign": {"agree": 4, "disagree": 0}, "on_each_pair's_order": {"agree": 5, "disagree": 0, "too_close_to_tell": 1}, "mean_difference": 1.58, "mean_absolute_difference_as_percent_of_the_mean_size": 19.4, "mean_absolute_difference_in_changes_between_members_as_percent_of_their_mean_size": 25.7}}}, {"quantity": "the wurtzite phase's C33, in GPa", "methods_and_checks": ["DFT, for one domain at 0 K, from structures that the learned potential PET-MAD proposed. Each functional has its own relaxations. Against measurements, the stiffness of stress-free cells in r²SCAN+rVV10 had errors of −16 to +14% (19 values) in AlN and its alloys."], "members": [{"member": "n = 0 (Al48N48)", "r²SCAN+rVV10": 384.0, "r²SCAN": 384.0, "PBEsol": 354.0, "LDA": 371.0}, {"member": "n = 4 (Al44Gd4N48)", "r²SCAN+rVV10": 334.0, "r²SCAN": 334.0, "PBEsol": 307.0, "LDA": 321.0}, {"member": "n = 8 (Al40Gd8N48)", "r²SCAN+rVV10": 302.0, "r²SCAN": 301.0, "PBEsol": 276.0, "LDA": 290.0}, {"member": "n = 16 (Al32Gd16N48)", "r²SCAN+rVV10": 238.0, "r²SCAN": 238.0, "PBEsol": 220.0, "LDA": 230.0}], "agreement": {"margin": 1.5, "all methods": {"on_each_member's_sign": {"agree": 4, "disagree": 0}, "on_each_pair's_order": {"agree": 6, "disagree": 0}}, "r²SCAN against r²SCAN+rVV10": {"on_each_member's_sign": {"agree": 4, "disagree": 0}, "on_each_pair's_order": {"agree": 6, "disagree": 0}, "mean_difference": -0.25, "mean_absolute_difference_as_percent_of_the_mean_size": 0.1, "mean_absolute_difference_in_changes_between_members_as_percent_of_their_mean_size": 0.6}, "PBEsol against r²SCAN+rVV10": {"on_each_member's_sign": {"agree": 4, "disagree": 0}, "on_each_pair's_order": {"agree": 6, "disagree": 0}, "mean_difference": -25.2, "mean_absolute_difference_as_percent_of_the_mean_size": 8.0, "mean_absolute_difference_in_changes_between_members_as_percent_of_their_mean_size": 7.9}, "LDA against r²SCAN+rVV10": {"on_each_member's_sign": {"agree": 4, "disagree": 0}, "on_each_pair's_order": {"agree": 6, "disagree": 0}, "mean_difference": -11.5, "mean_absolute_difference_as_percent_of_the_mean_size": 3.7, "mean_absolute_difference_in_changes_between_members_as_percent_of_their_mean_size": 3.4}}}]}